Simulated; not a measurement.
{"formula": "MnV2(PO4)3", "space_group": "C2/c", "property": "phonon spectrum", "method": {"name": "harmonic phonons by finite displacements in r²SCAN+U", "program": "Our DFT code for the forces and phonopy 4.13 for the interpolation, with our own scripts for the force constants and sums", "known_error": "In our tests of r²SCAN, 11 of 136 crystals with a measured structure had an imaginary mode, and in 7 crystals whose lowest mode was at 20i to 73i cm⁻¹, VASP's lay within 9 cm⁻¹ of it."}, "notes": ["The force constants are from frozen waves at 6 distinct wavevectors, on a superlattice that is at least 16 Å across.", "The electrons are smeared by 0.15 eV, which weakens any anomaly that comes from the Fermi surface.", "The zone's boundary is listed only where a wave doubles the cell.", "The forces are those of its calculated ferrimagnetic order at 0 K.", "r²SCAN can invent an imaginary mode in a magnetic metal: in our test it gave a stable ferromagnet (hcp Co) a large one, in two programs.", "The k-points can move a metal's low modes far: in our tests a denser mesh raised one by half in one metal, and made a large imaginary one real in another.", "The dispersion's lines are in the reciprocal axes of the conventional cell, and run from Γ up to the wave that doubles the primitive cell. A point with * is interpolated, which is least sure for the lowest branches, and can make a real mode imaginary. Only the lowest and the highest modes are listed, and … stands for the rest.", "A negative frequency is an imaginary one.", "Wavevectors q are in the reciprocal axes of the conventional cell.", "The remaining notes are on the crystal's structure and ground state.", "The crystal's structure is within 0.1 Å of space group R-3c.", "r²SCAN+U can choose the wrong magnetic order, or give one to a crystal that really has none.", "With a U, an order of the d orbitals can distort a crystal far more than it really does."], "caution": "Some of these results are doubtful; see the notes after them.", "structure": {"cell": {"a": 14.715, "b": 8.558, "c": 8.496, "beta": 125.02}, "sites": [["Mn", "4c", 0.25, 0.25, 0], ["V", "8f", 0.1065, 0.2492, 0.1417], ["P", "4e", 0, 0.5404, 0.25], ["P", "8f", 0.1458, 0.1052, 0.5404], ["O", "8f", 0.035, 0.154, 0.5017], ["O", "8f", 0.0617, 0.4424, 0.1909], ["O", "8f", 0.0882, 0.3522, 0.9144], ["O", "8f", 0.1571, 0.1549, 0.3802], ["O", "8f", 0.161, 0.0736, 0.0565], ["O", "8f", 0.2358, 0.1795, 0.7354]], "relaxed_in": "r²SCAN+U (U = 1.7 eV on Mn and 1 eV on V)", "starting_structure": "a calculated one from the Materials Project"}, "values": {"has_imaginary_modes": true, "most_imaginary_frequency_cm-1": -146, "most_imaginary_at": "Γ", "highest_frequency_cm-1": 1073, "optical_frequencies_at_gamma_cm-1": [-146, 36, 90, 98, 99, 110, 112, 117, 118, 122, 125, 146, 151, 160, 170, 175, 181, 183, 186, 186, 191, 203, 205, 211, 222, 227, 234, 244, 246, 248, 250, 254, 254, 258, 261, 264, 276, 277, 282, 294, 306, 318, 326, 337, 339, 340, 341, 352, 359, 363, 369, 374, 384, 404, 432, 434, 443, 444, 445, 455, 456, 471, 478, 519, 527, 530, 531, 532, 545, 549, 552, 558, 566, 569, 576, 627, 643, 658, 666, 673, 698, 801, 815, 858, 921, 926, 954, 956, 957, 973, 973, 973, 997, 1006, 1010, 1020, 1024, 1024, 1030, 1037, 1040, 1052, 1055, 1057, 1073], "frequencies_at_zone_boundary_cm-1": {"q = (1, 0, 0)": [-123, 77, 90, 92, 92, 92, 97, 105, 112, 113, 118, 119, 124, 127, 133, 135, 142, 150, 158, 166, 170, 174, 199, 206, 207, 212, 216, 220, 224, 231, 234, 242, 249, 249, 252, 254, 256, 263, 265, 266, 269, 284, 291, 302, 310, 320, 328, 332, 337, 346, 351, 359, 370, 372, 384, 386, 397, 414, 422, 443, 447, 448, 459, 462, 465, 482, 521, 532, 533, 536, 549, 553, 555, 557, 557, 562, 566, 580, 646, 650, 661, 662, 669, 677, 824, 831, 886, 918, 924, 955, 960, 961, 972, 973, 991, 992, 999, 1014, 1016, 1024, 1025, 1027, 1036, 1042, 1042, 1047, 1051, 1060], "q = (1/2, 1/2, 0)": [-45, 47, 75, 80, 91, 92, 102, 106, 109, 112, 124, 124, 138, 140, 143, 156, 161, 166, 170, 180, 184, 186, 196, 196, 202, 203, 214, 215, 219, 224, 232, 237, 250, 254, 255, 257, 263, 268, 272, 278, 279, 286, 293, 301, 302, 306, 320, 332, 340, 344, 349, 354, 359, 368, 380, 384, 402, 407, 433, 436, 445, 446, 457, 457, 469, 472, 518, 524, 540, 541, 546, 547, 549, 550, 561, 563, 568, 572, 646, 648, 658, 665, 679, 679, 814, 816, 919, 920, 934, 944, 952, 963, 966, 966, 988, 992, 1005, 1010, 1011, 1017, 1030, 1038, 1038, 1039, 1041, 1046, 1058, 1067], "q = (1/2, 1/2, 1/2)": [28, 68, 74, 86, 92, 97, 100, 105, 108, 112, 117, 119, 122, 131, 135, 140, 142, 149, 165, 167, 171, 178, 198, 202, 205, 205, 211, 220, 220, 228, 236, 236, 246, 249, 249, 256, 259, 264, 265, 269, 273, 280, 300, 304, 305, 320, 321, 326, 330, 348, 351, 364, 364, 369, 375, 391, 402, 406, 419, 443, 444, 451, 458, 463, 466, 479, 526, 528, 533, 536, 546, 549, 553, 555, 556, 565, 567, 581, 649, 650, 661, 664, 670, 672, 821, 835, 886, 908, 935, 944, 951, 955, 973, 980, 991, 993, 1004, 1009, 1016, 1019, 1025, 1028, 1037, 1040, 1041, 1050, 1056, 1062], "q = (0, 0, 1/2)": [28, 28, 79, 79, 94, 94, 96, 96, 110, 110, 126, 126, 139, 139, 153, 153, 167, 167, 169, 169, 184, 184, 194, 194, 203, 203, 220, 220, 223, 223, 238, 238, 252, 252, 258, 258, 259, 259, 265, 265, 280, 280, 298, 298, 307, 307, 324, 324, 339, 339, 355, 355, 365, 365, 380, 380, 406, 406, 435, 435, 447, 447, 454, 454, 471, 471, 525, 525, 542, 542, 543, 543, 545, 545, 562, 562, 571, 571, 648, 648, 661, 661, 678, 678, 809, 809, 918, 918, 948, 948, 959, 959, 965, 965, 979, 979, 1006, 1006, 1012, 1012, 1035, 1035, 1042, 1042, 1051, 1051, 1059, 1059], "q = (1, 0, 1/2)": [75, 75, 82, 82, 87, 87, 103, 103, 107, 107, 127, 127, 129, 129, 133, 133, 160, 160, 180, 180, 187, 187, 193, 193, 219, 219, 221, 221, 240, 240, 242, 242, 250, 250, 252, 252, 259, 259, 266, 266, 276, 276, 294, 294, 312, 312, 323, 323, 337, 337, 344, 344, 346, 346, 395, 395, 401, 401, 406, 406, 450, 450, 452, 452, 476, 476, 533, 533, 539, 539, 545, 545, 561, 561, 564, 564, 571, 571, 652, 652, 662, 662, 669, 669, 814, 814, 934, 934, 947, 947, 959, 959, 966, 966, 971, 971, 1013, 1013, 1021, 1021, 1023, 1023, 1030, 1030, 1048, 1048, 1054, 1054]}, "dispersion_cm-1": {"(ζ, 0, 0)": {"ζ = 0": [-146, 0, 0, 0, 36, 90, 98, 99, 110, 112, 117, 118, 122, 125, 146, 151, 160, "…", 1040, 1052, 1055, 1057, 1073], "ζ = 1/2*": [-115, 55, 59, 88, 90, 98, 99, 101, 106, 111, 114, 124, 128, 135, 142, "…", 1040, 1050, 1054, 1056, 1067], "ζ = 1": [-123, 77, 90, 92, 92, 92, 97, 105, 112, 113, 118, 119, 124, 127, 133, 135, "…", 1042, 1042, 1047, 1051, 1060]}, "(0, ζ, 0)": {"ζ = 0": [-146, 0, 0, 0, 36, 90, 98, 99, 110, 112, 117, 118, 122, 125, 146, 151, 160, "…", 1040, 1052, 1055, 1057, 1073], "ζ = 1/2*": [-71, 61, 65, 79, 83, 88, 100, 103, 105, 114, 116, 130, 130, 137, 144, "…", 1039, 1043, 1046, 1055, 1065], "ζ = 1": [-123, 77, 90, 92, 92, 92, 97, 105, 112, 113, 118, 119, 124, 127, 133, 135, "…", 1042, 1042, 1047, 1051, 1060]}, "(0, 0, ζ)": {"ζ = 0": [-146, 0, 0, 0, 36, 90, 98, 99, 110, 112, 117, 118, 122, 125, 146, 151, 160, "…", 1040, 1052, 1055, 1057, 1073], "ζ = 1/4*": [-109, 46, 52, 85, 88, 92, 93, 102, 111, 114, 121, 123, 124, 135, 141, "…", 1042, 1051, 1054, 1060, 1067], "ζ = 1/2": [28, 28, 79, 79, 94, 94, 96, 96, 110, 110, 126, 126, 139, 139, 153, 153, 167, 167, 169, 169, 184, 184, 194, 194, 203, 203, 220, 220, 223, 223, "…", 1012, 1012, 1035, 1035, 1042, 1042, 1051, 1051, 1059, 1059]}}, "density_of_states": {"bin_width_cm-1": 100, "percent_of_modes": [6, 16, 18, 12, 9, 11, 6, 0, 2, 9, 11], "percent_imaginary": 0.7}, "mean_frequency_cm-1": null, "zero_point_energy_meV_per_atom": null, "vibrational_entropy_J_per_K_mol_atoms": null, "isochoric_heat_capacity_J_per_K_mol_atoms": null}, "ground_state": {"method": "r²SCAN+U", "program": "our DFT code", "energy_above_hull_meV_per_atom": 4, "magnetic_order": "ferrimagnetic", "kind_of_order_is_decided_in_this_method": false}, "notes_on_the_results": {"notes": ["The imaginary modes weren't calculated again with more k-points, although too few can make one where the bands are steep.", "There are imaginary modes at 3 of the 6 wavevectors that were calculated. The lowest calculated mode is 146i cm⁻¹ at Γ. It has 84% of its kinetic energy on O and 15% on V. O moves furthest. So the crystal, as calculated, would distort at 0 K, unless zero-point motion prevents it. Heat can make such a structure stable, which harmonic phonons can't show.", "The sums over the modes don't count as values, since they need every mode to be real. With every imaginary mode, which is 0.7% of all, taken as a real one of the same size, the sums over the zone give a mean frequency of 470 cm⁻¹, a zero-point energy of 87.5 meV per atom, and at 298 K an entropy of 16.6 and a heat capacity of 16.6 J/(K·mol of atoms). The lowest gap in the spectrum runs from 483 to 517 cm⁻¹.", "It's calculated as a metal, without LO–TO splitting, so if the real crystal has a gap, the top of each band of modes may be too low.", "Its d or f orbitals are ordered, and how its modes split depends on which of their states the search found.", "The remaining notes are on the crystal's structure and ground state.", "The crystal's relaxation began in space group R-3c with 36 atoms in the primitive cell, and didn't keep that symmetry.", "The magnetic order is undecided, since the lowest states are too close to rank with confidence.", "The ground state's Fermi level lies about 0.6 eV above a gap of about 0.4 eV, with 4 electrons between them for every 36 atoms, and about 0.2 eV below a gap of about 0.5 eV, with 2 holes between them for every 36 atoms.", "The crystal comes out as a metal with its U, which suits insulators: a U favours moments, and an order of charges or orbitals that would open a gap can be missed."]}, "run_times": {"this_property": ["Our DFT code, r²SCAN+U single point, 255 runs (spin-polarised): from 71 s (36 atoms, 128 k-points) to 18 min (72 atoms, 64 k-points) on 16 vCPUs, summing to 31 h.", "phonopy, phonon spectrum and thermal properties from given force constants (36 atoms): 4 s on 4 vCPUs (AMD EPYC).", "phonopy, phonon density of states from given force constants (36 atoms): 2 s on 4 vCPUs (AMD EPYC).", "phonopy, phonon dispersion from given force constants (36 atoms): 2 s on 4 vCPUs (AMD EPYC).", "Together these used 489 vCPU-hours."]}}